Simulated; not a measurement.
{"material": "Rh₂Sb on Ge(001)", "family": "metallic compounds on silicon and germanium", "design": {"semiconductor": "Ge", "face": "(001)", "contact": "Rh2Sb"}, "name": "Rh₂Sb on Ge(001)", "semiconductor": "Ge", "semiconductor_face": "(001)", "contact": "Rh2Sb", "contact_structure": "relaxed from COD 7222905", "contact_space_group": "Pnma", "spin": "none, so any magnetic order is left out", "terminating_element": null, "segregated_element": null, "method": "Periodic cells of alternating semiconductor and contact, each with two interfaces and its own orientation of the contact, which takes the strain. The learned potential PET-MAD chose each cell's endings and arrangement. Our DFT code then relaxed all but the semiconductor's middle in r²SCAN (PAW, 480 eV). A barrier joins r²SCAN's Fermi level to the bulk's HSE06 band edges through the electrostatic potential in that middle, with spin–orbit coupling in the valence edge. It and the interface energy are means of the cell's two interfaces. The interface energy is against the bulk semiconductor and the strained contact, whose strain energy is the learned potential's, at the chemical potentials given, which are in the middle of any range that is left free, and against the pure element for any added atoms. That with no reservoir has each cell at the potentials that favour it least, of those that the two crystals allow. A relaxation has settled once its forces are under 0.12 eV/Å and the next step promises under 0.03 eV, or once they are under 0.35 eV/Å and two steps have gained under 0.03 eV.", "check_against_measurements": {"summary": "This method failed its comparison with measurements on such contacts. Against published barriers of 12 compound contacts on Si and Ge, half of them sputtered nitrides and most with one reading, it was 0.30 eV off (root mean square). The difference between two contacts was 0.36 eV off, which is worse than the 0.26 eV of predicting none, and had the right sign in only 7 of 18 pairs that differ by 0.2 eV or more. Three of the nitrides, including the worst miss, had an amorphous layer at the interface, which the calculation lacks, but it fails without them too. SiGe and interface energies are unchecked. So these values are this method's, and aren't known to be a real contact's.", "properties": {}}, "known_limit": "In the comparison with measurements, six of the seven contacts on Ge whose electron barriers were calculated under 0.35 eV measure 0.49 to 0.60 eV. So a low calculated electron barrier on Ge, or a high one for holes, is probably not a real contact's.", "notes": ["every interface is clean and at 0 K; the search lets the outer 3 to 4 Å of each crystal mix, which for a reactive metal can take up most or all of the contact, as that may be only 11 Å thick", "the search is short and can miss the lowest arrangement, and the barriers have no image lowering or band bending", "the k-mesh is shifted to leave out the zone's centre, so states at a band's very edge aren't sampled; a negative barrier means that the Fermi level lies in the band, and its size is rough", "VASP supplied the band edges' small steps from the k-mesh to the true extrema, and the spin–orbit shift"], "caution": "Some of these results are doubtful; see the notes after them.", "electron_barrier_eV": 0.59, "hole_barrier_eV": 0.07, "hse06_band_gap_eV": 0.65, "interface_energy_J_per_m2": 0.23, "interface_energy_with_no_reservoir_J_per_m2": 0.37, "values_are": "means over the cells", "cells_without_a_result": 0, "barrier_standard_error_eV": 0.07, "barrier_standard_error_is": "from the 0.14 eV by which such a contact's cells usually scatter", "chemical_potentials_against_the_elements_eV": {"Ge": 0.0, "Rh": -0.28, "Sb": -0.55}, "cells": [{"contact_face": "(100)", "contact_strains_percent": [0.7, -3.8], "area_angstrom2": 64.4, "formula": "Ge73Rh46Sb20", "electron_barrier_eV": 0.46, "hole_barrier_eV": 0.19, "interface_energy_J_per_m2": 0.04, "k_mesh": [4, 4, 1], "largest_force_eV_per_angstrom": 0.051, "relaxation_settled": true, "thickest_mixed_layer_angstrom": 3.3, "contact_atoms": 66, "contact_atoms_over_3.6_angstrom_from_the_semiconductors": 38, "structure_from_the_learned_potential": {"lattice_angstrom": [[8.027, 0.0, 0.0], [0.0, 8.027, 0.0], [-1.624, 1.539, 41.978]], "species": ["Rh", "Rh", "Sb", "Sb", "Sb", "Sb", "Rh", "Rh", "Rh", "Ge", "Ge", "Rh", "Rh", "Rh", "Ge", "Ge", "Rh", "Ge", "Rh", "Ge", "Ge", "Ge", "Ge", "Rh", "Ge", "Ge", "Ge", "Ge", "Ge", "Ge", "Ge", "Ge", "Ge", "Ge", "Ge", "Ge", "Ge", "Ge", "Ge", "Ge", "Ge", "Ge", "Ge", "Ge", "Ge", "Ge", "Ge", "Ge", "Ge", "Ge", "Ge", "Ge", "Ge", "Ge", "Ge", "Ge", "Ge", "Ge", "Ge", "Ge", "Ge", "Ge", "Ge", "Ge", "Ge", "Ge", "Ge", "Ge", "Ge", "Ge", "Ge", "Ge", "Ge", "Ge", "Ge", "Ge", "Ge", "Ge", "Ge", "Ge", "Ge", "Ge", "Rh", "Ge", "Ge", "Ge", "Ge", "Ge", "Ge", "Rh", "Rh", "Rh", "Rh", "Sb", "Sb", "Sb", "Sb", "Rh", "Rh", "Rh", "Rh", "Rh", "Rh", "Rh", "Rh", "Sb", "Sb", "Sb", "Sb", "Rh", "Rh", "Rh", "Rh", "Rh", "Rh", "Rh", "Rh", "Sb", "Sb", "Sb", "Sb", "Rh", "Rh", "Rh", "Rh", "Rh", "Rh", "Rh", "Rh", "Sb", "Sb", "Sb", "Sb", "Rh", "Rh", "Rh", "Rh", "Rh", "Rh"], "cartesian_positions_angstrom": [[6.996, 6.477, -15.386], [7.026, 2.526, -15.371], [1.604, 2.468, -15.05], [1.547, 6.476, -15.011], [5.495, 4.5, -14.761], [5.456, 0.492, -14.77], [3.004, 4.478, -14.264], [2.984, 0.439, -14.212], [7.769, 0.471, -13.556], [7.399, 2.869, -12.891], [7.193, 6.253, -12.723], [1.753, 2.241, -12.37], [1.818, 6.638, -12.332], [5.387, 4.448, -12.125], [3.752, 0.186, -11.95], [2.868, 4.384, -11.911], [0.078, 4.504, -11.213], [0.534, 0.429, -11.205], [6.116, 0.177, -11.014], [5.958, 2.615, -10.485], [6.105, 5.765, -10.127], [2.778, 1.929, -10.09], [2.097, 6.028, -9.97], [3.877, 4.154, -9.653], [1.298, 3.755, -9.159], [6.01, 8.0, -8.648], [2.042, 0.045, -8.56], [6.036, 3.946, -8.313], [8.013, 0.033, -7.183], [3.83, 4.02, -7.146], [4.042, 7.993, -7.129], [0.098, 4.022, -7.03], [4.007, 5.995, -5.694], [4.003, 2.007, -5.721], [0.012, 6.08, -5.688], [0.004, 1.986, -5.669], [6.02, 2.007, -4.257], [6.02, 6.02, -4.257], [2.007, 2.007, -4.257], [2.007, 6.02, -4.257], [6.02, 4.013, -2.838], [6.02, 8.027, -2.838], [2.007, 4.013, -2.838], [2.007, 8.027, -2.838], [0.0, 0.0, -1.419], [0.0, 4.013, -1.419], [4.013, 0.0, -1.419], [4.013, 4.013, -1.419], [0.0, 2.007, 0.0], [0.0, 6.02, 0.0], [4.013, 2.007, 0.0], [4.013, 6.02, 0.0], [2.007, 6.02, 1.419], [2.007, 2.007, 1.419], [6.02, 6.02, 1.419], [6.02, 2.007, 1.419], [2.007, 8.027, 2.838], [2.007, 4.013, 2.838], [6.02, 8.027, 2.838], [6.02, 4.013, 2.838], [4.013, 4.013, 4.257], [4.013, 0.0, 4.257], [8.027, 4.013, 4.257], [8.027, 0.0, 4.257], [4.004, 6.02, 5.684], [4.013, 2.006, 5.675], [8.011, 6.019, 5.722], [8.029, 2.006, 5.654], [1.991, 2.004, 7.079], [6.038, 2.004, 7.077], [2.023, 6.017, 7.139], [5.973, 6.016, 7.158], [2.027, 0.022, 8.538], [2.028, 3.984, 8.539], [6.004, 0.032, 8.552], [6.0, 3.973, 8.556], [0.01, 3.986, 9.931], [0.01, 0.016, 9.931], [4.007, 0.411, 9.953], [4.003, 3.585, 9.961], [0.017, 6.014, 11.29], [7.929, 2.001, 11.333], [3.764, 1.994, 11.78], [4.032, 7.385, 12.161], [4.031, 4.652, 12.162], [5.974, 2.008, 12.775], [6.166, 6.021, 12.839], [1.794, 6.019, 12.992], [1.656, 2.006, 13.008], [2.622, 3.972, 14.043], [2.623, 0.038, 14.045], [5.598, 0.0, 14.109], [5.598, 4.016, 14.11], [7.984, 0.009, 14.993], [7.984, 4.003, 14.992], [4.035, 2.005, 15.404], [4.063, 6.02, 15.479], [1.415, 6.02, 15.656], [1.4, 2.006, 15.708], [6.427, 2.006, 16.31], [6.473, 6.019, 16.368], [3.256, 4.005, 16.986], [3.255, 0.006, 16.988], [0.325, 4.014, 17.564], [0.324, 0.001, 17.565], [5.796, 4.004, 17.978], [5.795, 0.007, 17.978], [1.754, 2.008, 18.368], [1.764, 6.021, 18.342], [4.33, 2.006, 18.727], [4.341, 6.018, 18.711], [7.31, 2.009, 19.374], [7.32, 6.021, 19.373], [2.482, 4.017, 19.92], [2.482, -0.004, 19.92], [5.458, 4.016, 20.557], [5.457, 0.001, 20.556], [8.015, 4.015, 20.952], [8.014, 0.003, 20.95], [4.013, 2.009, 21.321], [4.014, 6.023, 21.312], [1.447, 2.007, 21.693], [1.442, 6.021, 21.686], [6.482, 2.007, 22.35], [6.486, 6.022, 22.356], [3.299, 4.024, 22.876], [3.3, -0.006, 22.88], [0.323, 4.01, 23.535], [0.312, 0.001, 23.531], [5.804, 4.015, 23.948], [5.796, 0.004, 23.956], [1.763, 2.001, 24.274], [1.78, 6.024, 24.263], [4.338, 2.018, 24.65], [4.355, 6.019, 24.659], [7.323, 2.004, 25.378], [7.357, 6.02, 25.357], [2.446, 4.005, 25.852], [2.429, 0.0, 25.854]]}, "structure_relaxed_in_r2scan": {"lattice_angstrom": [[8.027, 0.0, 0.0], [0.0, 8.027, 0.0], [-1.627, 1.576, 41.991]], "species": ["Rh", "Rh", "Sb", "Sb", "Sb", "Sb", "Rh", "Rh", "Rh", "Ge", "Ge", "Rh", "Rh", "Rh", "Ge", "Ge", "Rh", "Ge", "Rh", "Ge", "Ge", "Ge", "Ge", "Rh", "Ge", "Ge", "Ge", "Ge", "Ge", "Ge", "Ge", "Ge", "Ge", "Ge", "Ge", "Ge", "Ge", "Ge", "Ge", "Ge", "Ge", "Ge", "Ge", "Ge", "Ge", "Ge", "Ge", "Ge", "Ge", "Ge", "Ge", "Ge", "Ge", "Ge", "Ge", "Ge", "Ge", "Ge", "Ge", "Ge", "Ge", "Ge", "Ge", "Ge", "Ge", "Ge", "Ge", "Ge", "Ge", "Ge", "Ge", "Ge", "Ge", "Ge", "Ge", "Ge", "Ge", "Ge", "Ge", "Ge", "Ge", "Ge", "Rh", "Ge", "Ge", "Ge", "Ge", "Ge", "Ge", "Rh", "Rh", "Rh", "Rh", "Sb", "Sb", "Sb", "Sb", "Rh", "Rh", "Rh", "Rh", "Rh", "Rh", "Rh", "Rh", "Sb", "Sb", "Sb", "Sb", "Rh", "Rh", "Rh", "Rh", "Rh", "Rh", "Rh", "Rh", "Sb", "Sb", "Sb", "Sb", "Rh", "Rh", "Rh", "Rh", "Rh", "Rh", "Rh", "Rh", "Sb", "Sb", "Sb", "Sb", "Rh", "Rh", "Rh", "Rh", "Rh", "Rh"], "cartesian_positions_angstrom": [[6.969, 6.426, -15.359], [7.021, 2.489, -15.361], [1.586, 2.426, -15.056], [1.526, 6.434, -15.001], [5.474, 4.448, -14.732], [5.478, 0.455, -14.793], [2.978, 4.435, -14.259], [2.999, 0.402, -14.22], [7.838, 0.425, -13.595], [7.418, 2.831, -12.872], [7.174, 6.24, -12.694], [1.787, 2.253, -12.406], [1.856, 6.607, -12.341], [5.394, 4.392, -12.069], [3.771, 0.174, -11.968], [2.886, 4.365, -11.902], [0.118, 4.495, -11.234], [0.58, 0.423, -11.25], [6.158, 0.155, -11.072], [5.896, 2.573, -10.456], [6.175, 5.71, -10.126], [2.703, 1.944, -10.072], [2.18, 6.041, -9.969], [3.886, 4.137, -9.614], [1.317, 3.822, -9.121], [6.004, 7.886, -8.698], [2.017, 0.042, -8.545], [6.095, 3.935, -8.325], [7.996, 0.018, -7.191], [3.905, 4.032, -7.145], [4.031, 8.003, -7.149], [0.113, 4.013, -6.988], [4.011, 6.013, -5.699], [4.009, 2.007, -5.73], [0.003, 6.082, -5.68], [-0.007, 1.961, -5.666], [6.02, 2.007, -4.257], [6.02, 6.02, -4.257], [2.007, 2.007, -4.257], [2.007, 6.02, -4.257], [6.02, 4.013, -2.838], [6.02, 8.027, -2.838], [2.007, 4.013, -2.838], [2.007, 8.027, -2.838], [0.0, 0.0, -1.419], [0.0, 4.013, -1.419], [4.013, 0.0, -1.419], [4.013, 4.013, -1.419], [0.0, 2.007, 0.0], [0.0, 6.02, 0.0], [4.013, 2.007, 0.0], [4.013, 6.02, 0.0], [2.007, 6.02, 1.419], [2.007, 2.007, 1.419], [6.02, 6.02, 1.419], [6.02, 2.007, 1.419], [2.007, 8.027, 2.838], [2.007, 4.013, 2.838], [6.02, 8.027, 2.838], [6.02, 4.013, 2.838], [4.013, 4.013, 4.257], [4.013, 0.0, 4.257], [8.027, 4.013, 4.257], [8.027, 0.0, 4.257], [4.015, 6.02, 5.684], [4.02, 2.007, 5.683], [8.024, 6.02, 5.717], [8.033, 2.007, 5.66], [2.001, 2.006, 7.09], [6.041, 2.007, 7.088], [2.032, 6.02, 7.136], [5.993, 6.02, 7.146], [2.034, 0.021, 8.544], [2.034, 3.992, 8.543], [6.019, 0.027, 8.548], [6.019, 3.986, 8.548], [0.016, 3.994, 9.939], [0.016, 0.02, 9.94], [4.027, 0.338, 9.955], [4.027, 3.674, 9.956], [0.033, 6.02, 11.308], [7.982, 2.007, 11.348], [3.831, 2.005, 11.692], [4.009, 7.39, 12.182], [4.009, 4.646, 12.182], [5.988, 2.006, 12.788], [6.141, 6.019, 12.84], [1.81, 6.02, 12.975], [1.749, 2.007, 13.009], [2.578, 3.987, 14.095], [2.578, 0.026, 14.094], [5.594, 0.008, 14.11], [5.594, 4.005, 14.111], [7.991, 0.002, 14.995], [7.992, 4.011, 14.995], [4.014, 2.006, 15.391], [4.014, 6.02, 15.512], [1.397, 6.02, 15.722], [1.406, 2.006, 15.737], [6.418, 2.006, 16.243], [6.436, 6.02, 16.291], [3.246, 3.986, 17.022], [3.246, 0.026, 17.023], [0.273, 4.005, 17.567], [0.272, 0.008, 17.568], [5.755, 3.996, 17.954], [5.753, 0.017, 17.954], [1.724, 2.007, 18.37], [1.726, 6.019, 18.345], [4.297, 2.007, 18.783], [4.314, 6.019, 18.732], [7.283, 2.007, 19.353], [7.29, 6.019, 19.343], [2.43, 4.02, 19.936], [2.43, -0.007, 19.934], [5.439, 4.011, 20.539], [5.438, 0.002, 20.538], [7.985, 4.012, 20.965], [7.986, -0.0, 20.958], [3.99, 2.007, 21.348], [3.984, 6.021, 21.308], [1.428, 2.006, 21.727], [1.417, 6.02, 21.715], [6.444, 2.005, 22.354], [6.437, 6.02, 22.359], [3.307, 4.031, 22.908], [3.315, -0.015, 22.912], [0.299, 4.001, 23.534], [0.288, 0.004, 23.522], [5.784, 4.027, 23.978], [5.78, -0.013, 23.997], [1.741, 1.995, 24.296], [1.764, 6.022, 24.271], [4.313, 2.017, 24.658], [4.322, 6.016, 24.72], [7.298, 1.99, 25.382], [7.36, 6.02, 25.334], [2.411, 4.006, 25.905], [2.381, -0.013, 25.905]]}}, {"contact_face": "(001)", "contact_strains_percent": [2.0, -2.2], "area_angstrom2": 96.6, "formula": "Ge96Rh56Sb24", "electron_barrier_eV": 0.73, "hole_barrier_eV": -0.08, "interface_energy_J_per_m2": 0.31, "rough_electron_barriers_at_the_semiconductors_upper_and_lower_faces_from_the_field_in_its_middle_eV": [0.6, 0.86], "depth_of_the_deepest_atom_whose_bonding_differs_from_the_bulks_angstrom": 4.3, "k_mesh": [6, 2, 1], "largest_force_eV_per_angstrom": 0.073, "relaxation_settled": true, "thickest_mixed_layer_angstrom": 2.5, "contact_atoms": 80, "contact_atoms_over_3.6_angstrom_from_the_semiconductors": 42, "structure_from_the_learned_potential": {"lattice_angstrom": [[4.013, 4.013, 0.0], [-12.04, 12.04, 0.0], [1.496, 0.773, 35.77]], "species": ["Rh", "Rh", "Rh", "Rh", "Sb", "Sb", "Sb", "Sb", "Rh", "Rh", "Sb", "Sb", "Sb", "Sb", "Rh", "Rh", "Rh", "Rh", "Rh", "Ge", "Rh", "Ge", "Rh", "Ge", "Ge", "Rh", "Ge", "Ge", "Ge", "Ge", "Ge", "Rh", "Rh", "Rh", "Rh", "Ge", "Ge", "Ge", "Ge", "Ge", "Ge", "Ge", "Ge", "Ge", "Ge", "Ge", "Ge", "Ge", "Ge", "Ge", "Ge", "Ge", "Ge", "Ge", "Ge", "Ge", "Ge", "Ge", "Ge", "Ge", "Ge", "Ge", "Ge", "Ge", "Ge", "Ge", "Ge", "Ge", "Ge", "Ge", "Ge", "Ge", "Ge", "Ge", "Ge", "Ge", "Ge", "Ge", "Ge", "Ge", "Ge", "Ge", "Ge", "Ge", "Ge", "Ge", "Ge", "Ge", "Ge", "Ge", "Ge", "Ge", "Ge", "Ge", "Ge", "Ge", "Ge", "Ge", "Ge", "Ge", "Ge", "Ge", "Ge", "Ge", "Ge", "Ge", "Ge", "Ge", "Ge", "Ge", "Ge", "Ge", "Ge", "Rh", "Ge", "Ge", "Ge", "Rh", "Ge", "Ge", "Rh", "Ge", "Ge", "Ge", "Ge", "Rh", "Rh", "Rh", "Rh", "Rh", "Rh", "Rh", "Sb", "Sb", "Sb", "Sb", "Rh", "Rh", "Rh", "Rh", "Rh", "Rh", "Rh", "Rh", "Sb", "Sb", "Sb", "Sb", "Rh", "Rh", "Rh", "Rh", "Rh", "Rh", "Rh", "Rh", "Sb", "Sb", "Sb", "Sb", "Rh", "Rh", "Rh", "Rh", "Rh", "Rh", "Rh", "Rh", "Sb", "Sb", "Sb", "Sb", "Rh", "Rh", "Rh", "Rh"], "cartesian_positions_angstrom": [[-3.911, 11.598, -16.119], [-1.094, 8.69, -16.04], [-6.791, 14.522, -16.046], [1.796, 5.509, -15.79], [0.258, 0.934, -15.381], [-2.628, 3.952, -15.288], [-8.369, 9.986, -15.243], [-5.453, 7.186, -15.148], [-1.018, 5.919, -15.068], [2.015, 2.702, -14.806], [-7.964, 13.127, -14.263], [-4.965, 10.632, -14.006], [-1.907, 7.927, -13.656], [0.614, 4.56, -13.59], [-3.772, 5.423, -13.459], [-7.77, 15.545, -13.266], [-4.396, 8.232, -12.922], [-7.488, 10.955, -12.868], [-1.136, 1.976, -12.818], [1.437, 1.561, -12.654], [-2.532, 10.427, -12.609], [-9.802, 10.614, -12.313], [-1.235, 5.797, -12.103], [-6.656, 8.77, -12.018], [-2.669, 3.766, -12.024], [-5.055, 12.303, -11.838], [2.736, 3.943, -11.38], [-3.639, 6.544, -11.26], [-4.275, 9.938, -10.977], [-7.554, 12.587, -10.879], [-0.2, 2.17, -10.462], [-7.149, 15.107, -10.401], [-9.886, 13.896, -10.291], [1.405, 6.048, -10.266], [-6.559, 10.345, -10.126], [-5.838, 6.095, -9.992], [-1.1, 5.951, -9.711], [-9.016, 9.856, -9.642], [-6.073, 8.274, -8.696], [1.881, 4.017, -8.692], [-2.078, 3.876, -8.631], [-1.908, 8.037, -8.574], [-10.007, 12.232, -8.504], [-5.94, 11.926, -8.363], [-4.018, 8.06, -7.237], [3.94, 4.023, -7.196], [-0.065, 3.915, -7.136], [-3.988, 4.071, -7.068], [-7.907, 7.967, -7.038], [-8.009, 12.079, -7.038], [-8.026, 10.024, -5.676], [-8.037, 14.106, -5.681], [-4.011, 6.088, -5.701], [-3.987, 9.976, -5.674], [-0.008, 1.965, -5.679], [-0.006, 5.99, -5.724], [-2.007, 10.033, -4.257], [-6.02, 10.033, -4.257], [2.007, 6.02, -4.257], [-2.007, 6.02, -4.257], [-6.02, 14.047, -4.257], [2.007, 2.007, -4.257], [-6.02, 8.027, -2.838], [-6.02, 12.04, -2.838], [-2.007, 4.013, -2.838], [-2.007, 8.027, -2.838], [-10.033, 12.04, -2.838], [2.007, 4.013, -2.838], [0.0, 8.027, -1.419], [-4.013, 8.027, -1.419], [4.013, 4.013, -1.419], [0.0, 4.013, -1.419], [-4.013, 12.04, -1.419], [-8.027, 12.04, -1.419], [-4.013, 6.02, 0.0], [-4.013, 10.033, 0.0], [0.0, 2.007, 0.0], [0.0, 6.02, 0.0], [-8.027, 10.033, 0.0], [-8.027, 14.047, 0.0], [2.007, 6.02, 1.419], [-2.007, 6.02, 1.419], [-6.02, 14.047, 1.419], [2.007, 2.007, 1.419], [-2.007, 10.033, 1.419], [-6.02, 10.033, 1.419], [-2.007, 4.013, 2.838], [-2.007, 8.027, 2.838], [-10.033, 12.04, 2.838], [2.007, 4.013, 2.838], [-6.02, 8.027, 2.838], [-6.02, 12.04, 2.838], [4.013, 4.013, 4.257], [0.0, 4.013, 4.257], [-4.013, 12.04, 4.257], [-8.027, 12.04, 4.257], [0.0, 8.027, 4.257], [-4.013, 8.027, 4.257], [-0.051, 2.062, 5.679], [-0.016, 6.013, 5.63], [-8.011, 10.012, 5.748], [-8.102, 13.994, 5.692], [-3.916, 6.057, 5.692], [-3.951, 10.018, 5.75], [-1.87, 9.608, 7.067], [-2.089, 2.193, 7.046], [-6.091, 13.899, 7.095], [-1.901, 6.245, 7.146], [1.921, 2.13, 7.175], [-5.962, 9.849, 7.209], [-11.135, 12.017, 8.055], [2.414, 4.24, 8.421], [-2.276, 4.2, 8.55], [-1.327, 8.07, 8.749], [-6.133, 11.484, 9.058], [-5.283, 8.57, 9.338], [-3.352, 6.948, 9.454], [-6.328, 14.064, 9.485], [-0.16, 3.397, 9.684], [-8.25, 12.528, 9.848], [-10.432, 13.637, 9.829], [0.334, 6.418, 10.353], [-2.293, 9.636, 10.477], [-8.559, 8.936, 10.605], [-7.797, 15.746, 10.649], [-3.485, 4.846, 10.668], [1.795, 4.394, 10.771], [-4.795, 10.41, 10.908], [-1.83, 7.159, 11.362], [-6.482, 7.976, 11.324], [-9.424, 11.466, 11.724], [-0.437, 2.3, 11.78], [-1.33, 4.741, 12.484], [-6.946, 10.892, 12.534], [-4.108, 7.73, 12.588], [-10.01, 13.943, 12.548], [0.785, 6.674, 12.762], [-2.101, 9.626, 12.911], [-5.07, 12.717, 12.925], [-8.238, 15.731, 12.983], [0.846, 3.894, 13.872], [-5.012, 9.79, 13.916], [-8.029, 12.858, 13.928], [-2.05, 6.79, 14.087], [-10.211, 10.672, 14.262], [-7.183, 7.606, 14.272], [-4.233, 4.563, 14.322], [-1.314, 1.638, 14.296], [-10.793, 13.192, 14.988], [-1.769, 4.114, 15.05], [-4.729, 7.087, 15.088], [-7.7, 10.156, 15.019], [-8.77, 15.15, 15.768], [0.254, 6.101, 15.754], [-2.73, 9.149, 15.819], [-5.71, 12.186, 15.754], [0.774, 3.596, 16.494], [-2.256, 6.632, 16.641], [-5.216, 9.686, 16.522], [-8.224, 12.666, 16.501], [-1.04, 1.775, 16.883], [-4.081, 4.786, 16.925], [-7.053, 7.841, 16.854], [-10.071, 10.865, 16.845], [-10.254, 13.605, 17.843], [-1.214, 4.605, 17.89], [-4.241, 7.727, 17.926], [-7.167, 10.734, 17.874], [-8.108, 15.827, 18.271], [0.955, 6.776, 18.202], [-2.035, 9.886, 18.336], [-5.011, 12.908, 18.266], [1.4, 4.216, 19.059], [-1.677, 7.413, 19.088], [-4.532, 10.438, 19.125], [-7.513, 13.368, 19.078]]}, "structure_relaxed_in_r2scan": {"lattice_angstrom": [[4.013, 4.013, 0.0], [-12.04, 12.04, 0.0], [1.449, 0.698, 35.776]], "species": ["Rh", "Rh", "Rh", "Rh", "Sb", "Sb", "Sb", "Sb", "Rh", "Rh", "Sb", "Sb", "Sb", "Sb", "Rh", "Rh", "Rh", "Rh", "Rh", "Ge", "Rh", "Ge", "Rh", "Ge", "Ge", "Rh", "Ge", "Ge", "Ge", "Ge", "Ge", "Rh", "Rh", "Rh", "Rh", "Ge", "Ge", "Ge", "Ge", "Ge", "Ge", "Ge", "Ge", "Ge", "Ge", "Ge", "Ge", "Ge", "Ge", "Ge", "Ge", "Ge", "Ge", "Ge", "Ge", "Ge", "Ge", "Ge", "Ge", "Ge", "Ge", "Ge", "Ge", "Ge", "Ge", "Ge", "Ge", "Ge", "Ge", "Ge", "Ge", "Ge", "Ge", "Ge", "Ge", "Ge", "Ge", "Ge", "Ge", "Ge", "Ge", "Ge", "Ge", "Ge", "Ge", "Ge", "Ge", "Ge", "Ge", "Ge", "Ge", "Ge", "Ge", "Ge", "Ge", "Ge", "Ge", "Ge", "Ge", "Ge", "Ge", "Ge", "Ge", "Ge", "Ge", "Ge", "Ge", "Ge", "Ge", "Ge", "Ge", "Ge", "Ge", "Rh", "Ge", "Ge", "Ge", "Rh", "Ge", "Ge", "Rh", "Ge", "Ge", "Ge", "Ge", "Rh", "Rh", "Rh", "Rh", "Rh", "Rh", "Rh", "Sb", "Sb", "Sb", "Sb", "Rh", "Rh", "Rh", "Rh", "Rh", "Rh", "Rh", "Rh", "Sb", "Sb", "Sb", "Sb", "Rh", "Rh", "Rh", "Rh", "Rh", "Rh", "Rh", "Rh", "Sb", "Sb", "Sb", "Sb", "Rh", "Rh", "Rh", "Rh", "Rh", "Rh", "Rh", "Rh", "Sb", "Sb", "Sb", "Sb", "Rh", "Rh", "Rh", "Rh"], "cartesian_positions_angstrom": [[-3.842, 11.618, -16.02], [-1.084, 8.738, -16.005], [-6.744, 14.578, -15.974], [1.834, 5.586, -15.727], [0.308, 1.019, -15.383], [-2.616, 4.035, -15.32], [-8.304, 10.036, -15.218], [-5.383, 7.236, -15.131], [-0.983, 5.967, -15.062], [2.089, 2.77, -14.82], [-7.959, 13.17, -14.233], [-4.931, 10.714, -13.893], [-1.917, 7.935, -13.655], [0.6, 4.578, -13.577], [-3.8, 5.441, -13.435], [-7.714, 15.596, -13.289], [-4.389, 8.239, -12.884], [-7.415, 11.054, -12.849], [-1.186, 1.958, -12.823], [1.382, 1.678, -12.627], [-2.502, 10.443, -12.602], [-9.739, 10.651, -12.351], [-1.279, 5.768, -12.079], [-6.678, 8.794, -12.042], [-2.746, 3.723, -12.022], [-5.102, 12.394, -11.613], [2.748, 3.918, -11.39], [-3.644, 6.569, -11.213], [-4.279, 9.94, -10.953], [-7.613, 12.625, -10.833], [-0.224, 2.053, -10.361], [-7.11, 15.212, -10.484], [-9.904, 13.884, -10.269], [1.386, 6.018, -10.287], [-6.612, 10.317, -10.107], [-5.815, 6.098, -9.974], [-1.126, 5.936, -9.694], [-9.054, 9.914, -9.542], [-6.109, 8.278, -8.672], [1.878, 3.959, -8.669], [-2.093, 3.853, -8.638], [-1.936, 8.021, -8.574], [-10.018, 12.222, -8.473], [-5.971, 11.933, -8.361], [-4.043, 8.044, -7.224], [3.936, 3.992, -7.174], [-0.086, 3.914, -7.132], [-3.998, 4.056, -7.067], [-7.937, 7.928, -7.036], [-8.02, 12.048, -7.011], [-8.029, 9.989, -5.667], [-8.041, 14.079, -5.661], [-4.014, 6.072, -5.698], [-3.986, 9.95, -5.659], [-0.005, 1.959, -5.672], [-0.011, 5.984, -5.722], [-2.007, 10.033, -4.257], [-6.02, 10.033, -4.257], [2.007, 6.02, -4.257], [-2.007, 6.02, -4.257], [-6.02, 14.047, -4.257], [2.007, 2.007, -4.257], [-6.02, 8.027, -2.838], [-6.02, 12.04, -2.838], [-2.007, 4.013, -2.838], [-2.007, 8.027, -2.838], [-10.033, 12.04, -2.838], [2.007, 4.013, -2.838], [0.0, 8.027, -1.419], [-4.013, 8.027, -1.419], [4.013, 4.013, -1.419], [0.0, 4.013, -1.419], [-4.013, 12.04, -1.419], [-8.027, 12.04, -1.419], [-4.013, 6.02, 0.0], [-4.013, 10.033, 0.0], [0.0, 2.007, 0.0], [0.0, 6.02, 0.0], [-8.027, 10.033, 0.0], [-8.027, 14.047, 0.0], [2.007, 6.02, 1.419], [-2.007, 6.02, 1.419], [-6.02, 14.047, 1.419], [2.007, 2.007, 1.419], [-2.007, 10.033, 1.419], [-6.02, 10.033, 1.419], [-2.007, 4.013, 2.838], [-2.007, 8.027, 2.838], [-10.033, 12.04, 2.838], [2.007, 4.013, 2.838], [-6.02, 8.027, 2.838], [-6.02, 12.04, 2.838], [4.013, 4.013, 4.257], [0.0, 4.013, 4.257], [-4.013, 12.04, 4.257], [-8.027, 12.04, 4.257], [0.0, 8.027, 4.257], [-4.013, 8.027, 4.257], [-0.03, 2.055, 5.67], [-0.004, 6.016, 5.602], [-8.012, 10.014, 5.72], [-8.084, 13.991, 5.697], [-3.932, 6.054, 5.694], [-3.902, 10.025, 5.754], [-1.843, 9.639, 7.174], [-2.07, 2.163, 7.006], [-6.07, 13.9, 7.092], [-1.895, 6.236, 7.096], [1.94, 2.106, 7.194], [-5.965, 9.878, 7.137], [-11.112, 11.991, 8.056], [2.457, 4.24, 8.392], [-2.252, 4.186, 8.43], [-1.246, 7.99, 8.768], [-6.18, 11.452, 9.024], [-5.328, 8.479, 9.226], [-3.334, 6.9, 9.423], [-6.334, 14.019, 9.52], [-0.167, 3.44, 9.661], [-8.267, 12.492, 9.89], [-10.415, 13.658, 9.827], [0.273, 6.42, 10.281], [-2.406, 9.56, 10.399], [-8.585, 8.79, 10.582], [-7.783, 15.776, 10.655], [-3.282, 4.777, 10.603], [1.796, 4.426, 10.726], [-4.892, 10.286, 10.863], [-1.908, 7.246, 11.364], [-6.494, 7.838, 11.208], [-9.485, 11.522, 11.766], [-0.461, 2.337, 11.76], [-1.329, 4.797, 12.47], [-6.962, 10.911, 12.528], [-4.173, 7.828, 12.578], [-10.041, 13.988, 12.557], [0.702, 6.667, 12.722], [-2.119, 9.645, 12.916], [-5.05, 12.747, 12.919], [-8.242, 15.74, 12.981], [0.819, 3.924, 13.873], [-4.98, 9.895, 13.958], [-8.044, 12.876, 13.944], [-2.043, 6.871, 14.06], [-10.221, 10.678, 14.295], [-7.173, 7.66, 14.317], [-4.233, 4.612, 14.325], [-1.335, 1.667, 14.268], [-10.799, 13.25, 14.972], [-1.775, 4.166, 14.996], [-4.711, 7.148, 15.05], [-7.672, 10.207, 15.012], [-8.746, 15.179, 15.792], [0.276, 6.144, 15.748], [-2.706, 9.208, 15.844], [-5.699, 12.236, 15.798], [0.778, 3.608, 16.493], [-2.276, 6.645, 16.604], [-5.226, 9.701, 16.548], [-8.216, 12.691, 16.525], [-1.048, 1.786, 16.857], [-4.074, 4.802, 16.93], [-7.052, 7.875, 16.899], [-10.035, 10.902, 16.871], [-10.273, 13.626, 17.852], [-1.223, 4.608, 17.857], [-4.247, 7.716, 17.954], [-7.202, 10.733, 17.917], [-8.1, 15.854, 18.279], [0.959, 6.786, 18.22], [-2.026, 9.887, 18.373], [-5.026, 12.916, 18.317], [1.384, 4.218, 19.072], [-1.657, 7.374, 19.022], [-4.556, 10.426, 19.066], [-7.556, 13.39, 19.069]]}}, {"contact_face": "(001)", "contact_strains_percent": [3.8, -3.8], "area_angstrom2": 96.6, "formula": "Ge99Rh76Sb36", "electron_barrier_eV": 0.6, "hole_barrier_eV": 0.06, "interface_energy_J_per_m2": 0.2, "k_mesh": [4, 2, 1], "largest_force_eV_per_angstrom": 0.066, "relaxation_settled": true, "thickest_mixed_layer_angstrom": 1.7, "contact_atoms": 112, "contact_atoms_over_3.6_angstrom_from_the_semiconductors": 74, "structure_from_the_learned_potential": {"lattice_angstrom": [[8.027, 0.0, 0.0], [0.0, 12.04, 0.0], [-3.888, 5.548, 42.195]], "species": ["Rh", "Rh", "Rh", "Rh", "Sb", "Sb", "Sb", "Sb", "Rh", "Rh", "Rh", "Rh", "Rh", "Rh", "Rh", "Sb", "Sb", "Sb", "Sb", "Rh", "Rh", "Ge", "Ge", "Ge", "Ge", "Rh", "Ge", "Rh", "Rh", "Rh", "Rh", "Ge", "Ge", "Ge", "Ge", "Ge", "Ge", "Ge", "Ge", "Ge", "Ge", "Ge", "Ge", "Ge", "Ge", "Ge", "Ge", "Ge", "Ge", "Ge", "Ge", "Ge", "Ge", "Ge", "Ge", "Ge", "Ge", "Ge", "Ge", "Ge", "Ge", "Ge", "Ge", "Ge", "Ge", "Ge", "Ge", "Ge", "Ge", "Ge", "Ge", "Ge", "Ge", "Ge", "Ge", "Ge", "Ge", "Ge", "Ge", "Ge", "Ge", "Ge", "Ge", "Ge", "Ge", "Ge", "Ge", "Ge", "Ge", "Ge", "Ge", "Ge", "Ge", "Ge", "Ge", "Ge", "Ge", "Ge", "Ge", "Ge", "Ge", "Ge", "Ge", "Ge", "Ge", "Ge", "Ge", "Ge", "Ge", "Ge", "Ge", "Ge", "Ge", "Ge", "Ge", "Ge", "Ge", "Ge", "Ge", "Ge", "Rh", "Ge", "Rh", "Ge", "Ge", "Rh", "Ge", "Ge", "Rh", "Rh", "Rh", "Sb", "Sb", "Sb", "Sb", "Rh", "Rh", "Rh", "Rh", "Rh", "Rh", "Rh", "Rh", "Sb", "Sb", "Sb", "Sb", "Rh", "Rh", "Rh", "Rh", "Rh", "Rh", "Rh", "Rh", "Sb", "Sb", "Sb", "Sb", "Rh", "Rh", "Rh", "Rh", "Rh", "Rh", "Rh", "Rh", "Sb", "Sb", "Sb", "Sb", "Rh", "Rh", "Rh", "Rh", "Rh", "Rh", "Rh", "Rh", "Sb", "Sb", "Sb", "Sb", "Rh", "Rh", "Rh", "Rh", "Rh", "Rh", "Rh", "Rh", "Sb", "Sb", "Sb", "Sb", "Rh", "Rh", "Rh", "Rh", "Rh", "Rh", "Rh", "Rh", "Sb", "Sb", "Sb", "Sb", "Rh", "Rh", "Rh", "Rh"], "cartesian_positions_angstrom": [[5.951, 1.773, -15.837], [2.011, 1.773, -15.831], [6.023, 7.984, -15.738], [1.919, 7.974, -15.677], [1.949, 5.29, -15.456], [6.013, 5.284, -15.457], [2.006, 11.229, -15.33], [5.949, 11.226, -15.327], [3.984, 3.815, -14.769], [7.997, 3.486, -14.649], [3.975, 9.643, -14.573], [7.981, 9.946, -14.352], [7.983, 6.192, -14.0], [3.984, 0.578, -13.908], [4.024, 6.852, -13.914], [5.853, 2.372, -13.338], [2.14, 2.408, -13.338], [6.393, 8.014, -13.199], [1.56, 7.979, -13.107], [2.105, 10.558, -12.506], [5.822, 10.569, -12.465], [7.965, 11.718, -12.451], [4.043, 5.017, -12.367], [7.959, 4.574, -12.236], [3.899, 8.967, -12.079], [8.02, 2.068, -11.873], [3.966, 11.896, -11.654], [2.955, 6.883, -11.188], [2.23, 3.879, -11.121], [5.737, 3.787, -11.093], [5.709, 8.173, -10.742], [3.961, 2.123, -10.624], [6.828, 10.238, -10.197], [1.379, 10.246, -10.162], [6.592, 5.985, -10.17], [1.125, 5.87, -9.983], [1.314, 1.983, -9.718], [6.713, 1.946, -9.709], [2.162, 8.115, -8.987], [1.921, 12.002, -8.513], [6.133, 11.942, -8.518], [6.062, 4.137, -8.499], [1.902, 4.064, -8.454], [6.084, 8.001, -8.41], [0.196, 8.006, -7.23], [3.966, 8.048, -7.195], [4.024, 12.039, -7.205], [3.996, 4.049, -7.149], [7.993, 4.038, -6.981], [8.036, 11.994, -6.98], [4.016, 2.013, -5.729], [3.994, 6.05, -5.708], [4.003, 10.044, -5.719], [-0.007, 1.993, -5.635], [0.016, 6.083, -5.667], [0.02, 9.951, -5.67], [6.02, 10.033, -4.257], [6.02, 2.007, -4.257], [6.02, 6.02, -4.257], [2.007, 10.033, -4.257], [2.007, 2.007, -4.257], [2.007, 6.02, -4.257], [6.02, 12.04, -2.838], [6.02, 4.013, -2.838], [6.02, 8.027, -2.838], [2.007, 12.04, -2.838], [2.007, 4.013, -2.838], [2.007, 8.027, -2.838], [0.0, 8.027, -1.419], [0.0, 0.0, -1.419], [0.0, 4.013, -1.419], [4.013, 8.027, -1.419], [4.013, 0.0, -1.419], [4.013, 4.013, -1.419], [0.0, 10.033, 0.0], [0.0, 2.007, 0.0], [0.0, 6.02, 0.0], [4.013, 10.033, 0.0], [4.013, 2.007, 0.0], [4.013, 6.02, 0.0], [2.007, 6.02, 1.419], [2.007, 10.033, 1.419], [2.007, 2.007, 1.419], [6.02, 6.02, 1.419], [6.02, 10.033, 1.419], [6.02, 2.007, 1.419], [2.007, 8.027, 2.838], [2.007, 12.04, 2.838], [2.007, 4.013, 2.838], [6.02, 8.027, 2.838], [6.02, 12.04, 2.838], [6.02, 4.013, 2.838], [4.013, 4.013, 4.257], [4.013, 8.027, 4.257], [4.013, 0.0, 4.257], [8.027, 4.013, 4.257], [8.027, 8.027, 4.257], [8.027, 0.0, 4.257], [4.021, 6.013, 5.729], [4.03, 10.046, 5.756], [3.998, 2.007, 5.615], [8.036, 6.027, 5.696], [8.03, 10.036, 5.719], [7.985, 1.996, 5.614], [1.98, 1.906, 6.947], [5.979, 1.976, 7.014], [6.051, 6.044, 7.162], [1.997, 6.008, 7.178], [1.992, 10.015, 7.198], [6.063, 10.079, 7.235], [1.73, 3.835, 8.404], [6.179, 3.933, 8.472], [6.134, 0.144, 8.612], [1.936, 12.11, 8.571], [6.091, 8.039, 8.654], [2.014, 8.005, 8.646], [3.997, 4.037, 9.74], [4.028, 0.406, 9.881], [0.052, 1.061, 10.002], [4.051, 7.895, 10.048], [8.005, 3.594, 10.072], [0.054, 7.915, 10.161], [2.477, 2.265, 10.473], [6.223, 4.948, 11.096], [1.894, 4.69, 11.189], [4.041, 5.934, 11.526], [4.056, 9.98, 11.55], [0.1, 9.945, 11.657], [0.09, 6.192, 11.938], [4.019, 0.303, 12.287], [0.168, 0.273, 12.312], [6.121, 1.722, 12.878], [5.97, 7.578, 12.931], [2.088, 1.909, 13.021], [2.222, 7.533, 12.97], [6.053, 10.236, 12.971], [2.119, 10.172, 13.034], [6.085, 4.303, 13.357], [2.123, 4.489, 13.524], [0.071, 8.507, 14.212], [4.106, 8.637, 14.426], [4.145, 2.482, 14.469], [0.048, 2.539, 14.46], [4.107, 11.181, 14.74], [0.036, 5.138, 14.818], [0.083, 11.059, 14.755], [4.161, 5.072, 14.899], [2.072, 0.657, 15.408], [6.138, 0.66, 15.405], [6.092, 6.759, 15.43], [2.112, 6.761, 15.478], [2.082, 9.75, 16.222], [2.101, 3.703, 16.361], [6.124, 9.751, 16.225], [6.111, 3.706, 16.36], [0.094, 2.086, 16.991], [0.092, 8.151, 16.9], [4.101, 2.082, 17.008], [4.1, 8.154, 16.985], [0.093, 11.541, 17.31], [0.096, 5.572, 17.348], [4.105, 11.535, 17.305], [4.102, 5.569, 17.4], [2.094, 1.319, 18.439], [2.08, 7.382, 18.43], [6.115, 1.321, 18.435], [6.127, 7.388, 18.421], [2.097, 10.769, 18.747], [2.088, 4.783, 18.799], [6.114, 10.771, 18.745], [6.123, 4.791, 18.802], [0.088, 3.151, 19.454], [0.09, 9.188, 19.422], [4.108, 3.16, 19.456], [4.104, 9.192, 19.449], [0.088, 0.148, 20.305], [0.088, 6.188, 20.313], [4.103, 0.158, 20.289], [4.104, 6.182, 20.329], [2.09, 1.758, 20.986], [2.105, 7.789, 20.986], [6.116, 1.758, 20.986], [6.102, 7.789, 20.982], [2.089, 10.376, 21.313], [2.106, 4.348, 21.337], [6.119, 10.377, 21.312], [6.102, 4.349, 21.338], [0.09, 2.532, 22.446], [0.089, 8.552, 22.407], [4.102, 2.525, 22.424], [4.104, 8.551, 22.448], [0.09, 11.144, 22.786], [0.092, 5.115, 22.762], [4.104, 11.148, 22.737], [4.103, 5.105, 22.808], [2.087, 0.721, 23.454], [2.106, 6.698, 23.45], [6.117, 0.724, 23.456], [6.101, 6.7, 23.449], [2.097, 9.736, 24.313], [2.094, 3.71, 24.334], [6.113, 9.738, 24.316], [6.109, 3.72, 24.336], [0.071, 2.15, 25.02], [0.09, 8.099, 24.925], [4.115, 2.157, 24.977], [4.107, 8.09, 24.988], [0.092, 11.629, 25.336], [0.092, 5.49, 25.317], [4.106, 11.619, 25.252], [4.104, 5.485, 25.396]]}, "structure_relaxed_in_r2scan": {"lattice_angstrom": [[8.027, 0.0, 0.0], [0.0, 12.04, 0.0], [-3.891, 5.486, 42.168]], "species": ["Rh", "Rh", "Rh", "Rh", "Sb", "Sb", "Sb", "Sb", "Rh", "Rh", "Rh", "Rh", "Rh", "Rh", "Rh", "Sb", "Sb", "Sb", "Sb", "Rh", "Rh", "Ge", "Ge", "Ge", "Ge", "Rh", "Ge", "Rh", "Rh", "Rh", "Rh", "Ge", "Ge", "Ge", "Ge", "Ge", "Ge", "Ge", "Ge", "Ge", "Ge", "Ge", "Ge", "Ge", "Ge", "Ge", "Ge", "Ge", "Ge", "Ge", "Ge", "Ge", "Ge", "Ge", "Ge", "Ge", "Ge", "Ge", "Ge", "Ge", "Ge", "Ge", "Ge", "Ge", "Ge", "Ge", "Ge", "Ge", "Ge", "Ge", "Ge", "Ge", "Ge", "Ge", "Ge", "Ge", "Ge", "Ge", "Ge", "Ge", "Ge", "Ge", "Ge", "Ge", "Ge", "Ge", "Ge", "Ge", "Ge", "Ge", "Ge", "Ge", "Ge", "Ge", "Ge", "Ge", "Ge", "Ge", "Ge", "Ge", "Ge", "Ge", "Ge", "Ge", "Ge", "Ge", "Ge", "Ge", "Ge", "Ge", "Ge", "Ge", "Ge", "Ge", "Ge", "Ge", "Ge", "Ge", "Ge", "Ge", "Rh", "Ge", "Rh", "Ge", "Ge", "Rh", "Ge", "Ge", "Rh", "Rh", "Rh", "Sb", "Sb", "Sb", "Sb", "Rh", "Rh", "Rh", "Rh", "Rh", "Rh", "Rh", "Rh", "Sb", "Sb", "Sb", "Sb", "Rh", "Rh", "Rh", "Rh", "Rh", "Rh", "Rh", "Rh", "Sb", "Sb", "Sb", "Sb", "Rh", "Rh", "Rh", "Rh", "Rh", "Rh", "Rh", "Rh", "Sb", "Sb", "Sb", "Sb", "Rh", "Rh", "Rh", "Rh", "Rh", "Rh", "Rh", "Rh", "Sb", "Sb", "Sb", "Sb", "Rh", "Rh", "Rh", "Rh", "Rh", "Rh", "Rh", "Rh", "Sb", "Sb", "Sb", "Sb", "Rh", "Rh", "Rh", "Rh", "Rh", "Rh", "Rh", "Rh", "Sb", "Sb", "Sb", "Sb", "Rh", "Rh", "Rh", "Rh"], "cartesian_positions_angstrom": [[5.944, 1.837, -15.813], [2.035, 1.824, -15.805], [6.03, 7.95, -15.768], [1.92, 7.96, -15.677], [1.96, 5.292, -15.428], [6.017, 5.283, -15.453], [2.024, 11.306, -15.287], [5.946, 11.315, -15.273], [3.998, 3.822, -14.773], [8.012, 3.538, -14.697], [3.986, 9.649, -14.568], [7.989, 9.888, -14.481], [7.981, 6.203, -13.965], [4.01, 0.534, -13.685], [4.007, 6.804, -13.916], [5.842, 2.398, -13.329], [2.18, 2.41, -13.331], [6.372, 8.024, -13.253], [1.571, 7.97, -13.114], [2.073, 10.51, -12.532], [5.867, 10.534, -12.506], [7.982, 11.735, -12.456], [4.054, 4.987, -12.393], [7.98, 4.608, -12.2], [3.919, 8.927, -12.079], [8.031, 2.114, -11.966], [3.966, 11.682, -11.474], [2.993, 6.851, -11.178], [2.273, 3.856, -11.067], [5.706, 3.778, -11.022], [5.792, 8.225, -10.755], [3.972, 2.034, -10.909], [6.85, 10.295, -10.213], [1.385, 10.246, -10.167], [6.606, 5.988, -10.161], [1.147, 5.862, -9.962], [1.261, 1.982, -9.724], [6.79, 1.967, -9.7], [2.11, 8.118, -8.963], [1.926, 11.998, -8.522], [6.132, 11.958, -8.521], [6.02, 4.183, -8.49], [1.905, 4.066, -8.444], [6.058, 7.99, -8.417], [0.168, 7.989, -7.216], [3.932, 8.032, -7.191], [4.025, 12.042, -7.203], [3.983, 4.053, -7.119], [7.969, 4.012, -7.002], [8.039, 11.995, -6.985], [4.016, 2.005, -5.723], [3.99, 6.048, -5.691], [4.008, 10.044, -5.721], [-0.009, 1.981, -5.64], [0.014, 6.055, -5.671], [0.017, 9.955, -5.671], [6.02, 10.033, -4.257], [6.02, 2.007, -4.257], [6.02, 6.02, -4.257], [2.007, 10.033, -4.257], [2.007, 2.007, -4.257], [2.007, 6.02, -4.257], [6.02, 12.04, -2.838], [6.02, 4.013, -2.838], [6.02, 8.027, -2.838], [2.007, 12.04, -2.838], [2.007, 4.013, -2.838], [2.007, 8.027, -2.838], [0.0, 8.027, -1.419], [0.0, 0.0, -1.419], [0.0, 4.013, -1.419], [4.013, 8.027, -1.419], [4.013, 0.0, -1.419], [4.013, 4.013, -1.419], [0.0, 10.033, 0.0], [0.0, 2.007, 0.0], [0.0, 6.02, 0.0], [4.013, 10.033, 0.0], [4.013, 2.007, 0.0], [4.013, 6.02, 0.0], [2.007, 6.02, 1.419], [2.007, 10.033, 1.419], [2.007, 2.007, 1.419], [6.02, 6.02, 1.419], [6.02, 10.033, 1.419], [6.02, 2.007, 1.419], [2.007, 8.027, 2.838], [2.007, 12.04, 2.838], [2.007, 4.013, 2.838], [6.02, 8.027, 2.838], [6.02, 12.04, 2.838], [6.02, 4.013, 2.838], [4.013, 4.013, 4.257], [4.013, 8.027, 4.257], [4.013, 0.0, 4.257], [8.027, 4.013, 4.257], [8.027, 8.027, 4.257], [8.027, 0.0, 4.257], [4.035, 6.003, 5.733], [4.024, 10.046, 5.756], [4.016, 2.014, 5.622], [8.04, 6.022, 5.693], [8.028, 10.038, 5.709], [8.004, 1.997, 5.616], [1.998, 1.897, 6.966], [6.003, 1.963, 7.02], [6.069, 6.022, 7.168], [2.002, 6.01, 7.176], [1.979, 10.02, 7.19], [6.062, 10.067, 7.208], [1.71, 3.837, 8.412], [6.228, 3.907, 8.491], [6.145, 0.113, 8.601], [1.92, 12.106, 8.592], [6.102, 8.033, 8.624], [1.996, 8.008, 8.632], [4.012, 4.153, 9.669], [4.048, 0.407, 9.847], [0.024, 1.039, 10.002], [4.054, 7.943, 9.997], [8.032, 3.587, 10.13], [0.043, 7.92, 10.162], [2.553, 2.308, 10.417], [6.245, 4.983, 11.054], [1.933, 4.73, 11.161], [4.062, 5.987, 11.5], [4.049, 10.027, 11.479], [0.088, 9.955, 11.643], [0.112, 6.194, 11.971], [4.044, 0.343, 12.255], [0.108, 0.26, 12.342], [6.121, 1.769, 12.894], [5.906, 7.59, 12.901], [2.071, 1.92, 12.952], [2.273, 7.554, 12.953], [6.02, 10.223, 12.938], [2.132, 10.165, 12.992], [6.08, 4.339, 13.329], [2.134, 4.528, 13.505], [0.062, 8.491, 14.134], [4.105, 8.701, 14.475], [4.122, 2.497, 14.431], [0.066, 2.582, 14.431], [4.093, 11.233, 14.706], [0.035, 5.166, 14.8], [0.09, 11.031, 14.739], [4.164, 5.076, 14.915], [2.063, 0.694, 15.38], [6.146, 0.669, 15.358], [6.082, 6.822, 15.388], [2.11, 6.837, 15.456], [2.065, 9.755, 16.196], [2.114, 3.734, 16.336], [6.145, 9.738, 16.209], [6.113, 3.741, 16.326], [0.097, 2.082, 16.956], [0.099, 8.135, 16.896], [4.109, 2.071, 16.975], [4.096, 8.149, 17.006], [0.093, 11.547, 17.282], [0.099, 5.563, 17.324], [4.105, 11.522, 17.282], [4.098, 5.567, 17.399], [2.098, 1.311, 18.404], [2.08, 7.363, 18.442], [6.116, 1.312, 18.405], [6.13, 7.377, 18.418], [2.09, 10.776, 18.727], [2.083, 4.781, 18.8], [6.12, 10.775, 18.725], [6.127, 4.794, 18.794], [0.089, 3.125, 19.409], [0.093, 9.173, 19.394], [4.107, 3.14, 19.42], [4.103, 9.19, 19.433], [0.093, 0.134, 20.306], [0.091, 6.173, 20.337], [4.109, 0.142, 20.296], [4.108, 6.164, 20.348], [2.092, 1.756, 20.959], [2.116, 7.788, 20.985], [6.122, 1.758, 20.961], [6.098, 7.787, 20.971], [2.091, 10.368, 21.282], [2.104, 4.326, 21.326], [6.122, 10.366, 21.279], [6.109, 4.326, 21.32], [0.097, 2.51, 22.458], [0.092, 8.533, 22.388], [4.104, 2.492, 22.428], [4.11, 8.554, 22.455], [0.09, 11.114, 22.781], [0.094, 5.085, 22.769], [4.108, 11.133, 22.737], [4.107, 5.064, 22.802], [2.085, 0.693, 23.432], [2.122, 6.688, 23.439], [6.126, 0.702, 23.425], [6.096, 6.686, 23.429], [2.093, 9.766, 24.304], [2.095, 3.729, 24.36], [6.126, 9.776, 24.316], [6.113, 3.736, 24.367], [0.071, 2.14, 25.018], [0.092, 8.074, 24.885], [4.119, 2.155, 24.977], [4.118, 8.056, 24.972], [0.089, 11.634, 25.338], [0.098, 5.497, 25.32], [4.116, 11.625, 25.262], [4.102, 5.482, 25.392]]}}, {"contact_face": "(010)", "contact_strains_percent": [3.8, 0.7], "area_angstrom2": 96.6, "formula": "Ge95Rh59Sb28", "electron_barrier_eV": 0.56, "hole_barrier_eV": 0.09, "interface_energy_J_per_m2": 0.38, "rough_electron_barriers_at_the_semiconductors_upper_and_lower_faces_from_the_field_in_its_middle_eV": [0.5, 0.62], "depth_of_the_deepest_atom_whose_bonding_differs_from_the_bulks_angstrom": 4.3, "k_mesh": [4, 2, 1], "largest_force_eV_per_angstrom": 0.058, "relaxation_settled": true, "thickest_mixed_layer_angstrom": 2.7, "contact_atoms": 87, "contact_atoms_over_3.6_angstrom_from_the_semiconductors": 46, "structure_from_the_learned_potential": {"lattice_angstrom": [[8.027, 0.0, 0.0], [0.0, 12.04, 0.0], [-1.569, -1.962, 37.103]], "species": ["Rh", "Rh", "Rh", "Sb", "Sb", "Sb", "Rh", "Sb", "Rh", "Rh", "Rh", "Rh", "Rh", "Sb", "Sb", "Rh", "Sb", "Sb", "Rh", "Rh", "Ge", "Rh", "Ge", "Rh", "Ge", "Rh", "Rh", "Rh", "Ge", "Ge", "Rh", "Ge", "Ge", "Ge", "Ge", "Ge", "Ge", "Ge", "Ge", "Ge", "Ge", "Ge", "Ge", "Ge", "Ge", "Ge", "Ge", "Ge", "Ge", "Ge", "Ge", "Ge", "Ge", "Ge", "Ge", "Ge", "Ge", "Ge", "Ge", "Ge", "Ge", "Ge", "Ge", "Ge", "Ge", "Ge", "Ge", "Ge", "Ge", "Ge", "Ge", "Ge", "Ge", "Ge", "Ge", "Ge", "Ge", "Ge", "Ge", "Ge", "Ge", "Ge", "Ge", "Ge", "Ge", "Ge", "Ge", "Ge", "Ge", "Ge", "Ge", "Ge", "Ge", "Ge", "Ge", "Ge", "Ge", "Ge", "Ge", "Ge", "Ge", "Ge", "Ge", "Ge", "Ge", "Ge", "Ge", "Ge", "Ge", "Ge", "Ge", "Ge", "Ge", "Ge", "Ge", "Ge", "Rh", "Ge", "Rh", "Rh", "Rh", "Rh", "Rh", "Sb", "Ge", "Rh", "Ge", "Ge", "Sb", "Rh", "Sb", "Rh", "Sb", "Ge", "Rh", "Rh", "Rh", "Rh", "Rh", "Rh", "Rh", "Rh", "Sb", "Sb", "Sb", "Sb", "Rh", "Rh", "Sb", "Sb", "Rh", "Rh", "Rh", "Rh", "Rh", "Rh", "Sb", "Sb", "Rh", "Rh", "Sb", "Sb", "Sb", "Sb", "Rh", "Rh", "Rh", "Rh", "Rh", "Rh", "Rh", "Rh", "Sb", "Sb", "Rh", "Rh", "Rh", "Rh", "Rh", "Rh", "Sb", "Sb"], "cartesian_positions_angstrom": [[4.783, 0.608, -13.876], [3.864, 9.543, -13.944], [6.974, 4.103, -13.865], [1.626, 4.479, -13.815], [7.238, 1.548, -13.813], [1.423, 10.659, -13.759], [4.098, 3.509, -13.736], [7.459, 7.478, -13.799], [4.999, 6.366, -13.77], [6.917, 9.989, -13.631], [2.001, 7.1, -13.696], [1.792, 1.224, -13.539], [0.259, 5.64, -11.902], [3.842, 7.907, -11.951], [4.16, 11.129, -11.93], [6.789, 11.974, -11.722], [5.716, 4.916, -11.679], [4.265, 2.071, -11.602], [2.013, 3.302, -11.497], [6.382, 7.682, -11.381], [7.718, 9.768, -11.12], [1.603, 11.344, -11.076], [0.493, 1.523, -11.065], [1.508, 7.894, -10.737], [2.265, 5.538, -10.351], [6.343, 2.136, -10.076], [5.5, 10.07, -10.002], [4.131, 4.078, -9.692], [7.669, 6.55, -9.631], [3.017, 9.984, -9.549], [0.254, 4.207, -9.482], [2.164, 2.777, -8.946], [6.003, 0.083, -8.826], [1.925, 0.244, -8.628], [5.985, 8.243, -8.564], [1.956, 8.139, -8.356], [6.12, 3.72, -8.324], [4.029, -0.017, -7.238], [7.935, 0.052, -7.212], [3.912, 3.939, -7.157], [4.032, 7.849, -7.09], [7.95, 8.152, -7.007], [0.232, 4.054, -7.058], [4.011, 1.941, -5.706], [4.006, 5.906, -5.668], [4.019, 9.987, -5.75], [0.008, 2.005, -5.7], [0.005, 6.078, -5.671], [-0.004, 10.171, -5.657], [6.02, 10.033, -4.257], [6.02, 2.007, -4.257], [6.02, 6.02, -4.257], [2.007, 10.033, -4.257], [2.007, 2.007, -4.257], [2.007, 6.02, -4.257], [6.02, 12.04, -2.838], [6.02, 4.013, -2.838], [6.02, 8.027, -2.838], [2.007, 12.04, -2.838], [2.007, 4.013, -2.838], [2.007, 8.027, -2.838], [0.0, 8.027, -1.419], [0.0, 0.0, -1.419], [0.0, 4.013, -1.419], [4.013, 8.027, -1.419], [4.013, 0.0, -1.419], [4.013, 4.013, -1.419], [0.0, 10.033, 0.0], [0.0, 2.007, 0.0], [0.0, 6.02, 0.0], [4.013, 10.033, 0.0], [4.013, 2.007, 0.0], [4.013, 6.02, 0.0], [2.007, 6.02, 1.419], [2.007, 10.033, 1.419], [2.007, 2.007, 1.419], [6.02, 6.02, 1.419], [6.02, 10.033, 1.419], [6.02, 2.007, 1.419], [2.007, 8.027, 2.838], [2.007, 12.04, 2.838], [2.007, 4.013, 2.838], [6.02, 8.027, 2.838], [6.02, 12.04, 2.838], [6.02, 4.013, 2.838], [4.013, 4.013, 4.257], [4.013, 8.027, 4.257], [4.013, 0.0, 4.257], [8.027, 4.013, 4.257], [8.027, 8.027, 4.257], [8.027, 0.0, 4.257], [4.018, 6.015, 5.724], [3.972, 10.037, 5.701], [4.006, 2.01, 5.628], [8.073, 6.021, 5.72], [8.009, 10.032, 5.696], [8.022, 2.003, 5.648], [2.018, 2.039, 7.029], [5.998, 1.988, 7.031], [5.991, 10.043, 7.117], [6.053, 5.985, 7.139], [1.964, 10.067, 7.175], [2.033, 6.011, 7.238], [2.023, 0.109, 8.519], [6.013, 0.017, 8.512], [6.042, 3.918, 8.516], [6.006, 8.04, 8.523], [1.984, 3.913, 8.613], [2.032, 8.081, 8.692], [0.003, 0.826, 9.735], [4.065, 3.655, 9.956], [4.035, 0.228, 9.972], [7.978, 3.425, 10.01], [8.001, 8.731, 10.06], [3.862, 8.966, 10.22], [4.002, 6.008, 10.765], [5.844, 7.605, 10.907], [7.742, 5.976, 10.999], [6.482, 11.765, 11.238], [1.886, 7.256, 11.172], [4.31, 1.895, 11.734], [3.802, 10.844, 11.933], [7.905, 9.368, 12.347], [0.909, 11.737, 12.343], [6.607, 1.731, 12.499], [7.7, 3.925, 12.512], [5.489, 9.198, 12.789], [5.139, 4.159, 12.779], [2.069, 2.707, 12.868], [4.222, 6.666, 13.067], [2.406, 8.982, 13.099], [7.153, 6.738, 13.241], [1.732, 5.74, 13.332], [3.773, 0.456, 13.721], [5.384, 2.027, 14.659], [3.524, 4.264, 14.694], [0.572, 11.037, 14.875], [5.452, 8.368, 15.075], [3.537, 10.46, 14.968], [2.478, 7.494, 15.249], [0.217, 5.279, 15.334], [2.253, 1.565, 15.23], [8.031, 8.51, 15.152], [5.66, 5.787, 15.242], [7.882, 2.746, 15.251], [6.078, 11.546, 15.239], [6.289, 3.97, 17.106], [6.507, 9.976, 17.278], [3.926, 2.846, 17.025], [4.016, 8.994, 17.206], [7.236, 7.096, 17.298], [7.398, 0.948, 17.114], [4.279, 6.414, 17.287], [4.333, 0.266, 17.095], [1.411, 3.417, 17.257], [1.417, 9.26, 17.244], [1.728, 5.991, 17.323], [1.761, 11.804, 17.14], [3.298, 4.481, 19.211], [3.268, 10.512, 19.242], [5.735, 5.597, 19.263], [5.741, 11.6, 19.212], [-0.076, 2.539, 19.198], [-0.05, 8.627, 19.321], [2.405, 1.438, 19.153], [2.415, 7.557, 19.354], [5.39, 2.148, 19.128], [5.399, 8.222, 19.31], [0.232, 5.146, 19.245], [0.29, 11.23, 19.247], [6.456, 3.955, 21.23], [6.397, 10.011, 21.355], [3.993, 2.901, 21.196], [3.944, 8.911, 21.348], [7.32, 6.981, 21.318], [7.253, 0.991, 21.292], [4.316, 6.307, 21.309], [4.273, 0.341, 21.188], [1.419, 3.248, 21.213], [1.352, 9.481, 21.308], [1.744, 5.806, 21.242], [1.677, 12.035, 21.351]]}, "structure_relaxed_in_r2scan": {"lattice_angstrom": [[8.027, 0.0, 0.0], [0.0, 12.04, 0.0], [-1.654, -1.852, 37.1]], "species": ["Rh", "Rh", "Rh", "Sb", "Sb", "Sb", "Rh", "Sb", "Rh", "Rh", "Rh", "Rh", "Rh", "Sb", "Sb", "Rh", "Sb", "Sb", "Rh", "Rh", "Ge", "Rh", "Ge", "Rh", "Ge", "Rh", "Rh", "Rh", "Ge", "Ge", "Rh", "Ge", "Ge", "Ge", "Ge", "Ge", "Ge", "Ge", "Ge", "Ge", "Ge", "Ge", "Ge", "Ge", "Ge", "Ge", "Ge", "Ge", "Ge", "Ge", "Ge", "Ge", "Ge", "Ge", "Ge", "Ge", "Ge", "Ge", "Ge", "Ge", "Ge", "Ge", "Ge", "Ge", "Ge", "Ge", "Ge", "Ge", "Ge", "Ge", "Ge", "Ge", "Ge", "Ge", "Ge", "Ge", "Ge", "Ge", "Ge", "Ge", "Ge", "Ge", "Ge", "Ge", "Ge", "Ge", "Ge", "Ge", "Ge", "Ge", "Ge", "Ge", "Ge", "Ge", "Ge", "Ge", "Ge", "Ge", "Ge", "Ge", "Ge", "Ge", "Ge", "Ge", "Ge", "Ge", "Ge", "Ge", "Ge", "Ge", "Ge", "Ge", "Ge", "Ge", "Ge", "Ge", "Rh", "Ge", "Rh", "Rh", "Rh", "Rh", "Rh", "Sb", "Ge", "Rh", "Ge", "Ge", "Sb", "Rh", "Sb", "Rh", "Sb", "Ge", "Rh", "Rh", "Rh", "Rh", "Rh", "Rh", "Rh", "Rh", "Sb", "Sb", "Sb", "Sb", "Rh", "Rh", "Sb", "Sb", "Rh", "Rh", "Rh", "Rh", "Rh", "Rh", "Sb", "Sb", "Rh", "Rh", "Sb", "Sb", "Sb", "Sb", "Rh", "Rh", "Rh", "Rh", "Rh", "Rh", "Rh", "Rh", "Sb", "Sb", "Rh", "Rh", "Rh", "Rh", "Rh", "Rh", "Sb", "Sb"], "cartesian_positions_angstrom": [[4.943, 0.469, -13.799], [3.645, 9.212, -13.984], [7.065, 3.881, -13.929], [1.643, 4.322, -13.842], [7.38, 1.392, -13.896], [1.574, 10.641, -13.688], [4.075, 3.262, -13.635], [7.561, 7.427, -13.822], [5.242, 6.118, -13.614], [7.128, 9.955, -13.773], [2.056, 6.866, -13.745], [1.95, 1.14, -13.657], [0.044, 5.559, -12.008], [3.875, 7.551, -11.956], [5.079, 10.405, -12.301], [7.118, 11.978, -11.787], [5.684, 4.344, -11.734], [3.831, 1.445, -11.585], [1.927, 3.178, -11.567], [6.558, 7.992, -11.44], [8.127, 9.898, -10.856], [1.772, 11.876, -10.917], [0.218, 1.77, -10.718], [1.5, 7.686, -10.855], [2.08, 5.348, -10.377], [5.947, 1.949, -10.105], [5.79, 10.194, -9.896], [3.939, 3.947, -9.693], [7.54, 6.466, -9.8], [3.23, 10.286, -9.726], [0.034, 4.051, -9.577], [2.024, 2.948, -8.555], [5.932, 0.094, -8.556], [1.94, 0.405, -8.499], [6.082, 8.256, -8.578], [2.1, 8.349, -8.59], [5.982, 3.576, -8.357], [3.968, 0.022, -7.078], [7.96, 0.026, -7.128], [3.915, 4.035, -7.128], [4.056, 7.924, -7.171], [8.12, 8.154, -7.126], [0.151, 4.008, -7.078], [4.006, 2.019, -5.671], [4.004, 6.012, -5.675], [4.014, 9.984, -5.724], [-0.014, 1.991, -5.666], [0.025, 6.088, -5.722], [-0.005, 10.1, -5.658], [6.02, 10.033, -4.257], [6.02, 2.007, -4.257], [6.02, 6.02, -4.257], [2.007, 10.033, -4.257], [2.007, 2.007, -4.257], [2.007, 6.02, -4.257], [6.02, 12.04, -2.838], [6.02, 4.013, -2.838], [6.02, 8.027, -2.838], [2.007, 12.04, -2.838], [2.007, 4.013, -2.838], [2.007, 8.027, -2.838], [0.0, 8.027, -1.419], [0.0, 0.0, -1.419], [0.0, 4.013, -1.419], [4.013, 8.027, -1.419], [4.013, 0.0, -1.419], [4.013, 4.013, -1.419], [0.0, 10.033, 0.0], [0.0, 2.007, 0.0], [0.0, 6.02, 0.0], [4.013, 10.033, 0.0], [4.013, 2.007, 0.0], [4.013, 6.02, 0.0], [2.007, 6.02, 1.419], [2.007, 10.033, 1.419], [2.007, 2.007, 1.419], [6.02, 6.02, 1.419], [6.02, 10.033, 1.419], [6.02, 2.007, 1.419], [2.007, 8.027, 2.838], [2.007, 12.04, 2.838], [2.007, 4.013, 2.838], [6.02, 8.027, 2.838], [6.02, 12.04, 2.838], [6.02, 4.013, 2.838], [4.013, 4.013, 4.257], [4.013, 8.027, 4.257], [4.013, 0.0, 4.257], [8.027, 4.013, 4.257], [8.027, 8.027, 4.257], [8.027, 0.0, 4.257], [4.014, 6.014, 5.724], [3.962, 10.03, 5.704], [3.976, 2.018, 5.627], [8.042, 6.03, 5.73], [8.011, 10.026, 5.692], [8.019, 2.01, 5.637], [1.989, 2.041, 7.044], [5.986, 2.048, 6.983], [5.988, 10.049, 7.1], [6.026, 6.034, 7.175], [1.955, 10.074, 7.178], [2.021, 6.004, 7.218], [1.994, 0.103, 8.538], [5.992, 0.062, 8.415], [6.063, 3.949, 8.517], [5.932, 8.086, 8.602], [1.967, 3.933, 8.62], [2.052, 8.062, 8.656], [-0.078, 0.754, 9.731], [4.067, 3.677, 9.928], [4.061, 0.262, 9.916], [7.979, 3.354, 10.015], [7.973, 8.704, 10.078], [3.885, 8.976, 10.158], [4.002, 6.052, 10.783], [5.82, 7.654, 11.047], [7.709, 6.011, 10.964], [6.586, 11.749, 11.434], [1.881, 7.328, 11.12], [4.332, 1.913, 11.703], [3.836, 10.881, 11.864], [7.922, 9.346, 12.392], [1.037, 11.678, 12.282], [6.635, 1.812, 12.438], [7.734, 3.968, 12.464], [5.53, 9.389, 12.887], [5.12, 4.131, 12.788], [2.096, 2.716, 12.865], [4.241, 6.494, 13.114], [2.458, 8.963, 13.096], [7.264, 6.69, 13.257], [1.748, 5.765, 13.333], [3.792, 0.446, 13.717], [5.389, 2.093, 14.547], [3.486, 4.241, 14.759], [0.747, 11.033, 14.814], [5.514, 8.21, 15.036], [3.827, 10.374, 14.831], [2.511, 7.504, 15.259], [0.275, 5.183, 15.324], [2.279, 1.582, 15.21], [8.057, 8.531, 15.15], [5.737, 5.676, 15.252], [7.901, 2.674, 15.275], [6.252, 11.672, 15.196], [6.302, 3.875, 17.081], [6.478, 9.944, 17.15], [3.92, 2.811, 17.052], [4.04, 8.926, 17.148], [7.33, 7.007, 17.255], [7.52, 0.895, 17.156], [4.327, 6.349, 17.272], [4.389, 0.253, 17.005], [1.4, 3.368, 17.264], [1.438, 9.25, 17.226], [1.786, 5.926, 17.309], [1.844, 11.772, 17.148], [3.344, 4.463, 19.21], [3.333, 10.505, 19.162], [5.756, 5.588, 19.288], [5.777, 11.57, 19.152], [-0.109, 2.53, 19.216], [-0.026, 8.572, 19.301], [2.386, 1.451, 19.132], [2.437, 7.559, 19.302], [5.377, 2.086, 19.139], [5.447, 8.178, 19.261], [0.227, 5.1, 19.214], [0.303, 11.133, 19.213], [6.41, 3.898, 21.233], [6.449, 9.949, 21.284], [3.956, 2.85, 21.203], [3.95, 8.893, 21.279], [7.397, 6.975, 21.337], [7.281, 0.891, 21.232], [4.309, 6.312, 21.324], [4.274, 0.288, 21.152], [1.407, 3.2, 21.218], [1.413, 9.435, 21.3], [1.772, 5.725, 21.158], [1.726, 11.973, 21.277]]}}], "notes_on_the_results": {"notes": ["at hole barriers under 0.02 eV the Fermi level is inside r²SCAN's own valence band, whose holes may hold the barrier up", "in all of its cells the two crystals have mixed, so the interface isn't abrupt: the barrier there is that of the mixed layer found, and not of the contact's own crystal and face, and the interface energy includes the heat of that reaction, as far as this thin cell and short search let it go", "the search could add or remove atoms at the chemical potentials given, as if from a reservoir, and the interface energy includes what that gained; had the two crystals been their only source, with pure elements left over, the same cells would give 0.37 J/m², or less if those elements reacted in turn"]}, "run_times": ["structure search with the learned potential PET-MAD, 4 runs (139 to 211 atoms): 781 to 1,377 s each on 16 vCPUs (AMD EPYC).", "r²SCAN relaxation in our DFT code, 2 runs (139 to 176 atoms): 299 to 659 s each on 16 vCPUs (AMD EPYC, Intel Xeon).", "r²SCAN single point in our DFT code (139 atoms): 256 s on 60 vCPUs (AMD EPYC).", "r²SCAN single point in our DFT code, 3 runs (176 to 211 atoms): 130 to 194 s each on 60 vCPUs (AMD EPYC).", "r²SCAN relaxation in our DFT code, 2 runs (182 to 211 atoms): 336 to 470 s each on 60 vCPUs (AMD EPYC)."]}